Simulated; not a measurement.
{"formula": "Sr2NbVO6", "space_group": "I4/m", "property": "phonon spectrum", "method": {"name": "harmonic phonons by finite displacements in r²SCAN+U", "program": "The DFT code for the forces and phonopy 4.13 for the interpolation, with our own scripts for the force constants and sums", "known_error": "In our tests of r²SCAN on magnetic insulators, mostly with a U, the highest optical frequency at Γ, without any longitudinal shift, was typically 1% from the measured one and at worst 35% (17 crystals), and the entropy, which lacks the spins' part, up to 22% too low (4)."}, "notes": ["The force constants are from frozen waves at 8 distinct wavevectors, on a superlattice that is at least 11 Å across.", "Its magnetic state has less symmetry than its space group, as has any distortion that comes with it, which can split modes, and where it makes two kinds of one named point, the softer is listed.", "The LO–TO splitting is from Born charges and ε∞ found by perturbation theory with PBEsol+U, on the crystal as relaxed in PBEsol+U, with a U of 2.4 eV on V, so the longitudinal modes and the highest frequency are less sure than the rest.", "The sums over the modes are given whether or not the crystal survives to each temperature, and leave out anharmonicity, thermal expansion and the spins' part.", "An instability between the calculated wavevectors could be missed, as could a weak one to a uniform strain.", "The Debye temperature is that of a Debye spectrum with the same mean frequency, and can lie far from the usual one, which rests on the sound waves.", "The dispersion's lines are in the reciprocal axes of the conventional cell, and run from Γ up to the wave that doubles the primitive cell. A point with * is interpolated, which is least sure for the lowest branches, and can make a real mode imaginary. At ζ = 0 the longitudinal modes have their shift for that direction. The moments make some equivalent directions unlike. Each line is only one of those, and its indices don't say which.", "Wavevectors q are in the reciprocal axes of the conventional cell.", "The remaining notes are on the crystal's structure and ground state.", "In our tests on oxides, the gap in r²SCAN with a U missed measured ones by 0.5 eV on average, and was about as often too wide as too narrow.", "r²SCAN+U can choose the wrong magnetic order, or give one to a crystal that really has none.", "With a U, an order of the d orbitals can distort a crystal far more than it really does."], "caution": "Some of these results are doubtful; see the notes after them.", "structure": {"cell": {"a": 5.546, "c": 8.082}, "sites": [["Sr", "4d", 0, 0.5, 0.25], ["Nb", "2a", 0, 0, 0], ["V", "2b", 0, 0, 0.5], ["O", "4e", 0, 0, 0.2454], ["O", "8h", 0.2149, 0.2863, 0]], "relaxed_in": "r²SCAN+U (U = 1 eV on V)", "starting_structure": "a calculated one from the Open Quantum Materials Database"}, "values": {"has_imaginary_modes": false, "highest_frequency_cm-1": 806, "optical_frequencies_at_gamma_cm-1": [61, 61, 138, 138, 138, 138, 143, 166, 171, 229, 229, 298, 298, 309, 336, 364, 372, 372, 423, 423, 434, 555, 555, 564, 565, 614, 805], "frequencies_at_zone_boundary_cm-1": {"q = (1/2, 1/2, 0)": [61, 95, 105, 106, 106, 138, 140, 166, 168, 174, 243, 264, 275, 275, 297, 312, 321, 336, 344, 344, 423, 425, 447, 490, 530, 536, 553, 613, 748, 778], "q = (1/2, 0, 1/2)": [80, 98, 99, 103, 119, 120, 177, 180, 184, 195, 215, 216, 238, 290, 292, 303, 320, 341, 355, 376, 400, 403, 452, 468, 544, 578, 578, 601, 763, 788], "q = (0, 0, 1)": [94, 94, 97, 97, 110, 128, 154, 154, 201, 204, 222, 222, 261, 266, 266, 276, 276, 322, 350, 350, 426, 426, 460, 489, 545, 545, 557, 569, 722, 802]}, "dispersion_cm-1": {"(ζ, 0, 0)": {"ζ = 0": [0, 0, 0, 61, 61, 138, 138, 138, 143, 155, 166, 171, 229, 264, 298, 309, 336, 363, 364, 372, 423, 423, 432, 434, 555, 564, 565, 614, 726, 805], "ζ = 1/2*": [83, 91, 103, 113, 114, 127, 170, 177, 182, 191, 196, 224, 238, 290, 305, 307, 339, 344, 346, 363, 400, 400, 462, 466, 544, 565, 578, 604, 769, 792], "ζ = 1": [94, 94, 97, 97, 110, 128, 154, 154, 201, 204, 222, 222, 261, 266, 266, 276, 276, 322, 350, 350, 426, 426, 460, 489, 545, 545, 557, 569, 722, 802]}, "(ζ, ζ, 0)": {"ζ = 0": [0, 0, 0, 61, 61, 138, 138, 138, 143, 155, 166, 171, 229, 264, 298, 309, 336, 363, 364, 372, 423, 423, 432, 434, 555, 564, 565, 614, 726, 805], "ζ = 1/4*": [47, 81, 93, 117, 122, 125, 134, 147, 169, 175, 184, 222, 268, 280, 297, 303, 312, 340, 354, 359, 427, 433, 435, 458, 548, 558, 563, 618, 751, 799], "ζ = 1/2": [61, 95, 105, 106, 106, 138, 140, 166, 168, 174, 243, 264, 275, 275, 297, 312, 321, 336, 344, 344, 423, 425, 447, 490, 530, 536, 553, 613, 748, 778]}, "(0, 0, ζ)": {"ζ = 0": [0, 0, 0, 61, 61, 138, 138, 138, 138, 143, 171, 187, 229, 229, 298, 298, 309, 347, 372, 372, 423, 423, 434, 444, 555, 555, 565, 614, 698, 805], "ζ = 1/2*": [65, 68, 114, 117, 118, 128, 140, 141, 165, 165, 167, 207, 238, 238, 291, 295, 295, 315, 361, 361, 427, 427, 448, 467, 550, 550, 567, 588, 715, 802], "ζ = 1": [94, 94, 97, 97, 110, 128, 154, 154, 201, 204, 222, 222, 261, 266, 266, 276, 276, 322, 350, 350, 426, 426, 460, 489, 545, 545, 557, 569, 722, 802]}}, "density_of_states": {"bin_width_cm-1": 50, "percent_of_modes": [0, 8, 14, 12, 8, 8, 11, 8, 6, 6, 4, 7, 2, 0, 2, 4, 1]}, "mean_frequency_cm-1": 326, "mean_frequency_by_element_cm-1": {"Sr": 125, "Nb": 263, "V": 308, "O": 407}, "debye_temperature_of_the_mean_frequency_K": 626, "widest_gap_cm-1": 80, "branch_groups": [{"branches": 24, "range_cm-1": [0, 490], "kinetic_energy_percent": {"O": 51, "Sr": 25, "V": 12, "Nb": 12}}, {"branches": 4, "range_cm-1": [530, 618], "kinetic_energy_percent": {"O": 97}}, {"branches": 1, "range_cm-1": [698, 769], "kinetic_energy_percent": {"O": 93}}, {"branches": 1, "range_cm-1": [775, 806], "kinetic_energy_percent": {"O": 98}}], "zero_point_energy_meV_per_atom": 60.7, "vibrational_free_energy_meV_per_atom": {"50 K": 61, "100 K": 59, "200 K": 49, "298 K": 30, "600 K": -63, "1000 K": -242}, "vibrational_entropy_J_per_K_mol_atoms": {"50 K": 1.4, "100 K": 5.5, "200 K": 14.2, "298 K": 21.4, "600 K": 36.7, "1000 K": 48.9}, "isochoric_heat_capacity_J_per_K_mol_atoms": {"50 K": 3.4, "100 K": 8.9, "200 K": 16.2, "298 K": 19.8, "600 K": 23.4, "1000 K": 24.3}, "isochoric_specific_heat_at_298_K_J_per_g_K": 0.477, "mean_on_site_force_constant_N_per_m": {"Sr": 97, "Nb": 480, "V": 319, "O": 189}, "rms_displacement_along_one_axis_at_298_K_Å": {"Sr": 0.085, "Nb": 0.054, "V": 0.055, "O": 0.087}, "rms_displacement_along_one_axis_at_0_K_Å": {"Sr": 0.042, "Nb": 0.03, "V": 0.036, "O": 0.058}, "rms_displacement_by_axis_at_298_K_Å": {"Sr": {"c": 0.084, "perpendicular to c": 0.086}, "Nb": {"c": 0.054, "perpendicular to c": 0.054}, "V": {"c": 0.054, "perpendicular to c": 0.056}, "O": {"c": 0.088, "perpendicular to c": 0.086}}}, "ground_state": {"method": "r²SCAN+U", "program": "dft", "energy_above_hull_meV_per_atom": 0, "magnetic_order": "antiferromagnetic"}, "notes_on_the_results": {"notes": ["The optical frequencies at Γ are without the shift of the longitudinal modes, which takes none above the highest.", "The zone's boundary is listed only where a wave doubles the cell. The softest mode there has 66% of its kinetic energy on O and 34% on Sr. O moves furthest.", "The forces are those of its calculated antiferromagnetic order at 0 K.", "Its d or f orbitals are ordered, and how its modes split depends on which of their states the search found.", "The remaining notes are on the crystal's structure and ground state.", "The crystal's relaxation began in space group Fm-3m with 10 atoms in the primitive cell, and didn't keep that symmetry."]}, "run_times": {"this_property": ["r²SCAN+U single point, 151 runs (spin-polarised): from 57 s (20 atoms, 240 k-points) to 32 min (40 atoms, 120 k-points) on 16 vCPUs (Intel Xeon), summing to 12 h.", "PBEsol+U single point, 4 runs (20 atoms, spin-polarised): from 15 s (24 k-points, light settings) to 24 s (36 k-points) on 4 vCPUs (Intel Xeon), summing to 76 s.", "PBEsol+U single point (20 atoms, 192 k-points, spin-polarised): 34 s on 16 vCPUs (Intel Xeon).", "PBEsol+U search for the lowest filling of the orbitals, 2 runs (20 atoms, 12 k-points, spin-polarised, light settings): 13 to 66 s each on 4 vCPUs (Intel Xeon).", "PBEsol+U relaxation, 2 runs (20 atoms, spin-polarised): 24 s (150 k-points, 2 steps) and 49 s (72 k-points, 11 steps) on 16 vCPUs (Intel Xeon).", "PBEsol+U single point with band energies, 2 runs (20 atoms, 150 k-points, spin-polarised): 33 s (bands at 275 k-points) and 33 s (bands at 74 k-points) on 16 vCPUs (Intel Xeon).", "PBEsol+U DFPT permittivity and Born charges with their ground state (20 atoms, 150 k-points, further k-points of its own for the field's response, spin-polarised): 5.9 min on 16 vCPUs (Intel Xeon).", "phonopy, phonon spectrum and thermal properties from given force constants (10 atoms): 4 s on 4 vCPUs (AMD EPYC).", "phonopy, phonon density of states from given force constants (10 atoms): 2 s on 4 vCPUs (AMD EPYC).", "phonopy, phonon dispersion from given force constants (10 atoms): 2 s on 4 vCPUs (AMD EPYC).", "Together these used 188 vCPU-hours."]}}